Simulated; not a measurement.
{"formula": "Sc4C2SbSe", "space_group": "P-6m2", "property": "optical response and colour of a metal", "method": {"name": "r²SCAN", "program": "dft", "known_error": "In our tests on 21 metals, its reflectance near 633 nm missed the measured one by 4 percentage points in the median, but by 19 to 28 in copper, TiN and AuAl₂, and in an earlier test by 38 in VN."}, "notes": ["The spectrum is that of independent particles, without local fields or spin–orbit coupling. The free electrons' damping isn't calculated, but taken as 0.1 eV. The transitions between bands are smeared by 0.1 eV, and their lifetimes, which would smooth peaks and dips, are left out.", "A reflectance is a flat surface's at normal incidence, and the colour is that of its mirror reflection in daylight. They and ε are means over polarisations. The film is free-standing and has that mean ε, and the sunlight is AM1.5G. The sphere is far smaller than the wavelength, and a value for a range is a mean over photon energy. The dip is the lowest clear local minimum from 390 to 750 nm, and its place is only rough.", "The lowest plasmon is taken as the first energy at which ε₁ rises through zero with an ε₂ under 2, or under 5 if that zero is sharp. The strongest peak of energy loss can lie far higher. Over 8 eV ε₁ often grazes zero, so the plasmon can be many eV wide, and another zero could have counted. Its energy hasn't been tested against measurement."], "structure": {"cell": {"a": 3.47, "c": 13.206}, "sites": [["Sc", "2g", 0, 0, 0.3587], ["Sc", "2h", "1/3", "2/3", 0.1768], ["C", "2i", "2/3", "1/3", 0.2654], ["Sb", "1a", 0, 0, 0], ["Se", "1d", "1/3", "2/3", 0.5]], "relaxed_in": "r²SCAN", "starting_structure": "a calculated one from the Open Quantum Materials Database"}, "values": {"unscreened_plasma_energy_of_free_electrons_eV": 3.32, "least_unscreened_plasma_energy_over_polarisations_eV": 0.56, "polarisation_of_plasmon_and_onset": "across c", "lowest_plasmon_eV": 17.44, "interband_onset_eV": null, "reflectance_percent": {"450 nm": 42, "550 nm": 48, "633 nm": 41, "650 nm": 41}, "permittivity_at_633_nm": {"ε1": 8.4, "ε2": 11}, "dip_in_reflectance": {"wavelength_nm": 620, "reflectance_percent": 41}, "interband_ε2": {"0.5 eV": 7.5, "0.75 eV": 33, "1 eV": 11, "1.25 eV": 9.3, "1.5 eV": 11, "2 eV": 12, "3 eV": 8.0, "5 eV": 8.7}, "colour_CIELAB": {"L*": 73, "a*": -8, "b*": 4, "C*": 9}, "sunlight_absorbed_by_an_opaque_piece_percent": 54, "daylight_through_a_10_nm_film_percent": 30, "width_of_hyperbolic_range_eV": 0.11, "absorption_of_a_small_sphere_in_water_um2_per_um3": {"400 to 700 nm": 18, "700 to 1350 nm": 7.0}, "mean_interband_ε2_from_800_to_2500_nm": 14}, "ground_state": {"method": "r²SCAN", "program": "dft", "energy_above_hull_meV_per_atom": 3, "magnetic_order": "none"}, "notes_on_the_results": {"notes": ["The free electrons' plasma energy is 3.32 eV (4.1 across c and 0.6 along c). The plasmon is given for light polarised across c, where the crystal conducts best. That polarisation's ε₁ first rises through zero at 0.62 eV, but with an ε₂ of 26 that is too damped to count as a plasmon. The lowest zero that is sharp, or has little loss, is the plasmon at 17.44 eV.", "Up to 8 eV, the mean ε₂ of the transitions between bands has local peaks of 34 at 0.8 eV, 17 at 2.3 eV and 11 at 4.3 eV. For light polarised across c, the ε₂ of the transitions between bands is already over 1 at 0.3 eV, the lowest energy that is looked at, so no onset is given. A clear window, in which it stays under 1 just above the plasmon, is looked for only where the plasmon lies under 5 eV.", "At 633 nm, depending on the polarisation, it reflects 40% across c and 43% along c, a contrast of 3 points.", "Between 0.5 and 5 eV, a small sphere of it in water absorbs with its most prominent peak at 2.88 eV, where its cross-section for each volume is 30 μm² per μm³ and ε is −0.49 + 6.5i for the polarisation that absorbs most. By 5 eV that cross-section has risen further, to 44. The sphere's plasmon needs ε₁ near −3.5 and a small ε₂.", "From 0.44 eV to 0.55 eV the crystal is hyperbolic: ε₁ is negative for one polarisation and positive for another, and in both larger in size than ε₂. The loss matters least at 0.52 eV, where ε is −31 + 19i across c and 11 + 7.1i along c. Its lower end is set by the positive ε₁, and just beyond it ε is 8.3 + 9.1i along c. Its upper end is set by the negative ε₁, and just beyond it ε is −17 + 18i across c."]}, "run_times": {"this_property": ["r²SCAN single point with independent-particle optics (8 atoms, 588 k-points, 105 bands, k·p interpolation between the k-points): 86 s on 4 vCPUs (AMD EPYC)."]}}